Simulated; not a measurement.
{"formula": "IrPSe", "space_group": "Pmn2_1", "property": "Bader charges", "method": {"name": "r²SCAN, with Bader's analysis of the density", "program": "our DFT code", "known_error": "In our tests on over 100 crystals, our DFT code's and VASP's mean charges of an element differed by 0.01 e in the median, and by about 0.3 e at most, in perchlorates, where our DFT code's match a calculation with all the electrons."}, "notes": ["A Bader charge is not an oxidation state: in a salt it's usually smaller, and in an alloy it also counts how the atoms share the space.", "Our own script averages the atoms' charges, and gives any maximum of the density on a bond between two like atoms of a non-metal or metalloid to those atoms.", "The values leave out spin–orbit coupling."], "caution": "The crystal's structure or ground state is in some doubt; see the notes after the results.", "structure": {"cell": {"a": 3.687, "b": 4.769, "c": 5.824}, "sites": [["Ir", "2a", 0, 0.2242, 0], ["P", "2a", 0, 0.0421, 0.3725], ["Se", "2a", 0, 0.4426, 0.6112]], "relaxed_in": "r²SCAN", "starting_structure": "a calculated one from the Alexandria database"}, "values": {"mean_charges_e": {"Ir": 0.05, "P": 0.18, "Se": -0.24}, "mean_basin_volumes_Å3": {"Ir": 17.3, "P": 14.9, "Se": 19.0}}, "ground_state": {"method": "r²SCAN", "program": "our DFT code", "energy_above_hull_meV_per_atom": 48, "magnetic_order": "none"}, "notes_on_the_results": {"notes": ["The remaining notes are on the crystal's structure and ground state.", "The crystal lies 48 meV per atom above another structure of this formula, one from our own calculations in space group Pca2_1.", "At its size, the gap in r²SCAN is typically 20 to 40% too narrow, by our tests, and can be under half the real one."]}, "run_times": {"this_property": ["Our DFT code, r²SCAN single point with Bader charges (6 atoms, 360 k-points): 21 s on 4 vCPUs (Intel Xeon)."]}}